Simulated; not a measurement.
{"material": "amorphous SiO₂/largely crystalline HfO₂ with an oxide layer of 75% Sc and 25% Ta", "family": "dipole layers between amorphous silica and largely crystalline hafnia", "design": {"dopant": "Ta", "codopant": "Sc", "share": 75}, "added_cations_1e14_per_cm2": {"Sc": 5.44, "Ta": 1.81}, "method": "Learned potentials made this structure. NEP89 quenched the two films, and PET-MAD relaxed them, and then, with every mass set to 25 u, melted the middle of the stack at 5000 K, held it at 3200 K for 4.5 ps, cooled it to 1400 K in 9 ps and then to 100 K, and relaxed it. r²SCAN at 500 eV (PAW, Γ point, dipole correction) then relaxed it for up to 12 steps, towards 0.12 eV/Å. Atoms tagged 0 stayed where the potentials put them, and those tagged 2 moved as one body. The undoped stacks' and crystalline oxides' values were calculated beforehand in the DFT code, with the same PAW files. A threshold shift is the vacuum step of a blank, which is the same stack with a layer of HfO₂, less this stack's.", "check_against_measurements": "This method missed its check: for six elements, differences between mean shifts were 0.32 V off, where 0.25 was allowed and predicting no change gives 0.44. That supports a large change's direction, and not its size. The other quantities are unchecked. Measured with Sc alone, in other stacks: −0.05 V for a whole film of its oxide, with fixed charge taken out (Adachi et al., ECS Transactions 11(4), 157, 2007).", "limits": "There is no silicon channel, gate metal or fixed charge, and the layer was put at the interface by hand. The potentials have no explicit long-range electrostatics. PET-MAD's energies favour large dipoles more than r²SCAN's do, so it probably exaggerates differences between layers. The slab's free faces can set its gap. The melt's height is fixed by an assumed volume for each oxide, which the added thickness mostly repeats.", "note": "This is one small glass. Its step scatters from glass to glass by 0.6 to 1.2 V, depending on the layer, so only the mean of many is a prediction. A state's shares are as the DFT code divides it among the atoms, and another division would give other shares.", "zero_of_the_shifts": "The blank only adds HfO₂ to HfO₂, which should shift nothing, yet its vacuum step lies 0.26 ± 0.05 V from that of the stack with no layer, for an unknown cause. So the zero of these shifts is unsure by about that much, and those from the blank were mostly more negative than the measured ones. This layer's mean shift is negative from the blank and positive from the stack with no layer, so the calculation doesn't show which way it moves a threshold.", "threshold_shift_of_all_cells_V": {"mean": -0.131, "standard_error": 0.081, "cells": 126, "mean_from_the_stack_with_no_layer": 0.129}, "r2SCAN": {"vacuum_step_hafnia_less_silica_eV": -2.081, "slab_gap_eV": 4.172, "highest_filled_state_shares": {"Si": 0.02, "O": 0.95, "Hf": 0.0, "Sc": 0.02, "Ta": 0.0}, "lowest_empty_state_shares": {"Si": 0.0, "O": 0.42, "Hf": 0.52, "Sc": 0.05, "Ta": 0.01}, "threshold_shift_V": 0.228, "largest_force_left_eV_per_angstrom": 0.104, "dopants": {"Sc": {"effective_coordination_number": 4.35, "oxygen_bond_angstrom": 2.04, "share_of_its_oxygens_on_Si": 0.33, "share_of_its_oxygens_on_Hf": 0.54}, "Ta": {"effective_coordination_number": 4.32, "oxygen_bond_angstrom": 1.9, "share_of_its_oxygens_on_Si": 0.1, "share_of_its_oxygens_on_Hf": 0.6}}, "Si_O_Si_bridges": 42, "oxygens_on_one_Si": 12, "O_O_bonds": 0}, "structure_from_the_learned_potentials": {"cell_angstrom": [10.5, 10.5, 29.0], "elements": "Si Si Si O O O O O Si O O O O O O O O O Si O Si O O O Si O O O O O Si O Si O O Si Si O Si Si Si O O O Si O O O Si O O Si O Si Si O O O O O O O O Si O O O Si Si O Si Si Hf O O Hf Hf O Hf O O O O O O Hf O Hf O Hf Hf O O Hf Hf O O O O Hf O O Hf O O O O Hf Hf Hf O Hf O O O O O Hf O O O O O Hf O Hf Hf O Hf O O O Hf O Hf O O O O O Hf O O O O O Sc Sc O O O Ta O Sc O Sc O O O O O Sc Ta O O Sc", "tags": "1010001100100101101101001010101101011000111101100110110100011001010110001221222122211212222212121222111211211122111121211121212211112222212111211111111111111111111111", "positions_angstrom": [[4.619, 7.369, 15.541], [5.356, 6.507, 5.877], [5.489, 1.641, 9.217], [4.18, 5.397, 5.716], [1.628, 4.806, 5.644], [1.114, 8.47, 7.811], [6.038, 4.093, 11.847], [6.19, 6.599, 13.279], [8.049, 5.33, 6.089], [6.78, 2.412, 8.541], [7.757, 9.568, 11.195], [6.089, 2.103, 6.025], [2.906, 4.525, 7.94], [9.327, 5.87, 14.034], [0.042, 10.028, 6.012], [9.37, 3.97, 12.141], [4.66, 1.226, 17.979], [6.75, 5.894, 5.283], [3.162, 5.546, 9.131], [5.447, 9.001, 12.055], [1.043, 8.726, 6.219], [5.729, 8.18, 9.652], [2.514, 9.02, 5.659], [9.442, 9.755, 8.345], [0.239, 1.966, 9.48], [4.476, 9.098, 7.563], [4.586, 5.064, 9.768], [7.927, 3.803, 6.597], [2.247, 10.064, 12.28], [8.487, 1.21, 6.794], [9.582, 3.76, 10.529], [1.085, 1.028, 10.454], [0.017, 8.71, 8.969], [2.082, 5.672, 10.322], [3.513, 2.834, 6.003], [0.94, 10.215, 11.396], [8.506, 10.011, 12.614], [0.571, 7.324, 5.558], [4.574, 1.642, 6.376], [4.758, 7.742, 8.397], [5.018, 7.596, 12.69], [10.075, 10.26, 12.27], [5.84, 0.271, 9.972], [1.883, 5.462, 15.464], [0.358, 5.767, 5.997], [9.173, 2.224, 10.026], [0.798, 9.012, 10.323], [5.62, 6.753, 7.459], [9.351, 6.058, 8.523], [9.768, 3.308, 14.824], [8.933, 4.96, 9.658], [4.083, 9.208, 5.982], [4.662, 2.518, 10.298], [2.676, 5.818, 11.824], [9.804, 0.37, 7.216], [9.637, 7.407, 9.311], [4.896, 7.964, 5.258], [0.142, 5.61, 7.618], [4.504, 1.344, 7.981], [2.077, 0.611, 15.309], [0.619, 3.516, 9.907], [0.369, 1.413, 7.921], [4.37, 0.25, 5.558], [4.717, 3.978, 10.957], [9.456, 5.36, 5.262], [3.531, 4.392, 12.074], [3.315, 7.041, 8.563], [9.056, 4.292, 13.722], [6.23, 9.381, 10.666], [8.207, 6.273, 7.409], [3.06, 4.377, 6.317], [7.349, 2.369, 7.005], [2.906, 7.684, 18.324], [9.889, 5.202, 23.686], [6.393, 8.009, 23.742], [8.132, 10.096, 19.69], [1.143, 9.16, 23.311], [9.891, 10.452, 23.687], [8.14, 3.91, 23.315], [6.491, 1.641, 16.102], [1.141, 7.69, 21.92], [1.14, 5.166, 21.728], [2.89, 5.202, 23.682], [4.242, 3.412, 14.551], [3.933, 6.879, 11.753], [2.891, 1.327, 22.212], [1.94, 3.004, 16.476], [8.143, 9.159, 23.315], [6.388, 2.76, 23.742], [6.39, 1.323, 22.217], [1.141, 3.91, 23.31], [8.139, 2.439, 21.929], [0.831, 3.338, 18.748], [2.892, 6.576, 22.212], [4.675, 4.972, 19.507], [4.65, 10.416, 21.729], [3.031, 3.796, 19.872], [2.892, 8.012, 23.737], [4.646, 5.167, 21.73], [4.642, 3.91, 23.312], [2.888, 1.114, 20.042], [9.7, 0.366, 15.8], [0.968, 10.159, 19.547], [8.142, 7.689, 21.926], [6.074, 8.05, 16.019], [4.684, 9.164, 18.01], [8.14, 5.163, 21.732], [5.671, 4.58, 13.707], [10.012, 7.254, 17.959], [2.674, 2.388, 18.379], [4.644, 7.691, 21.924], [9.889, 1.324, 22.215], [2.812, 9.12, 19.738], [4.628, 10.39, 14.856], [7.988, 7.06, 18.377], [9.741, 8.891, 19.33], [8.14, 10.414, 21.732], [5.531, 10.364, 16.47], [6.39, 5.2, 23.689], [9.819, 0.858, 20.085], [9.408, 5.103, 17.83], [9.953, 6.113, 20.089], [1.14, 10.416, 21.728], [8.088, 5.348, 19.467], [9.894, 8.012, 23.738], [4.634, 10.385, 19.635], [4.645, 9.16, 23.313], [1.139, 2.439, 21.921], [1.298, 5.02, 19.692], [1.354, 6.293, 18.121], [6.355, 9.074, 19.992], [8.63, 2.498, 17.343], [6.392, 6.574, 22.216], [4.642, 2.441, 21.923], [9.89, 6.575, 22.214], [6.392, 10.45, 23.691], [2.892, 10.453, 23.681], [6.572, 3.956, 18.979], [2.889, 2.762, 23.736], [1.099, 8.782, 17.718], [6.848, 2.09, 18.064], [1.338, 0.758, 17.904], [9.892, 2.762, 23.739], [2.951, 6.329, 20.078], [7.478, 3.993, 14.185], [1.579, 6.246, 12.869], [8.332, 1.704, 15.122], [0.712, 6.794, 14.542], [6.329, 6.26, 20.104], [4.171, 7.949, 14.048], [3.322, 7.814, 16.349], [0.833, 10.136, 16.174], [8.366, 8.722, 13.617], [2.915, 9.771, 14.052], [7.959, 0.798, 13.427], [6.15, 7.752, 18.516], [6.47, 1.199, 20.009], [4.62, 6.487, 18.205], [4.764, 5.741, 15.379], [9.593, 7.509, 16.055], [4.036, 3.956, 17.617], [10.273, 3.522, 16.959], [3.229, 4.249, 15.875], [1.217, 8.749, 14.857], [7.327, 10.471, 17.874], [7.989, 7.341, 14.77]]}, "structure_after_r2SCAN": {"cell_angstrom": [10.5, 10.5, 29.0], "elements": "Si Si Si O O O O O Si O O O O O O O O O Si O Si O O O Si O O O O O Si O Si O O Si Si O Si Si Si O O O Si O O O Si O O Si O Si Si O O O O O O O O Si O O O Si Si O Si Si Hf O O Hf Hf O Hf O O O O O O Hf O Hf O Hf Hf O O Hf Hf O O O O Hf O O Hf O O O O Hf Hf Hf O Hf O O O O O Hf O O O O O Hf O Hf Hf O Hf O O O Hf O Hf O O O O O Hf O O O O O Sc Sc O O O Ta O Sc O Sc O O O O O Sc Ta O O Sc", "tags": "1010001100100101101101001010101101011000111101100110110100011001010110001221222122211212222212121222111211211122111121211121212211112222212111211111111111111111111111", "positions_angstrom": [[4.668, 7.265, 15.464], [5.356, 6.507, 5.877], [5.5, 1.624, 9.21], [4.18, 5.397, 5.716], [1.628, 4.806, 5.644], [1.114, 8.47, 7.811], [6.134, 4.084, 11.766], [6.266, 6.542, 13.234], [8.049, 5.33, 6.089], [6.78, 2.412, 8.541], [7.837, 9.545, 11.126], [6.089, 2.103, 6.025], [2.906, 4.525, 7.94], [9.371, 5.796, 14.006], [0.042, 10.028, 6.012], [9.427, 3.933, 12.105], [4.711, 1.114, 17.919], [6.75, 5.894, 5.283], [3.19, 5.539, 9.119], [5.556, 8.97, 12.048], [1.043, 8.726, 6.219], [5.75, 8.176, 9.636], [2.514, 9.02, 5.659], [9.442, 9.755, 8.345], [0.26, 1.958, 9.472], [4.476, 9.098, 7.563], [4.63, 5.052, 9.724], [7.927, 3.803, 6.597], [2.326, 10.025, 12.213], [8.487, 1.21, 6.794], [9.604, 3.743, 10.489], [1.126, 1.036, 10.443], [0.017, 8.71, 8.969], [2.135, 5.63, 10.331], [3.513, 2.834, 6.003], [0.994, 10.215, 11.37], [8.575, 9.967, 12.553], [0.571, 7.324, 5.558], [4.574, 1.642, 6.376], [4.758, 7.742, 8.397], [5.11, 7.552, 12.638], [10.144, 10.271, 12.267], [5.876, 0.264, 9.973], [1.933, 5.332, 15.414], [0.358, 5.767, 5.997], [9.195, 2.203, 10.014], [0.806, 9.01, 10.314], [5.62, 6.753, 7.459], [9.351, 6.058, 8.523], [9.829, 3.238, 14.766], [8.937, 4.95, 9.649], [4.083, 9.208, 5.982], [4.678, 2.499, 10.298], [2.77, 5.812, 11.806], [9.804, 0.37, 7.216], [9.644, 7.402, 9.318], [4.896, 7.964, 5.258], [0.142, 5.61, 7.618], [4.504, 1.344, 7.981], [2.078, 0.513, 15.219], [0.635, 3.513, 9.867], [0.369, 1.413, 7.921], [4.37, 0.25, 5.558], [4.789, 3.971, 10.909], [9.456, 5.36, 5.262], [3.653, 4.408, 12.075], [3.315, 7.041, 8.563], [9.106, 4.225, 13.678], [6.294, 9.366, 10.634], [8.207, 6.273, 7.409], [3.06, 4.377, 6.317], [7.349, 2.369, 7.005], [2.954, 7.56, 18.233], [9.949, 5.049, 23.598], [6.452, 7.856, 23.654], [8.189, 9.964, 19.602], [1.203, 9.007, 23.223], [9.951, 10.299, 23.6], [8.2, 3.756, 23.227], [6.545, 1.532, 16.038], [1.201, 7.537, 21.832], [1.199, 5.012, 21.64], [2.95, 5.049, 23.594], [4.336, 3.296, 14.469], [4.015, 6.88, 11.679], [2.951, 1.173, 22.124], [2.015, 2.862, 16.388], [8.203, 9.006, 23.227], [6.448, 2.606, 23.655], [6.45, 1.17, 22.129], [1.2, 3.757, 23.222], [8.198, 2.285, 21.841], [0.895, 3.224, 18.662], [2.952, 6.423, 22.124], [4.741, 4.848, 19.405], [4.709, 10.262, 21.642], [3.102, 3.667, 19.779], [2.952, 7.859, 23.65], [4.706, 5.013, 21.642], [4.701, 3.757, 23.224], [2.93, 0.983, 19.957], [9.732, 0.296, 15.722], [1.027, 10.04, 19.46], [8.202, 7.536, 21.838], [6.128, 7.942, 15.938], [4.739, 9.044, 17.934], [8.2, 5.01, 21.644], [5.728, 4.504, 13.631], [10.064, 7.141, 17.889], [2.742, 2.264, 18.294], [4.704, 7.537, 21.836], [9.949, 1.171, 22.127], [2.872, 8.991, 19.656], [4.637, 10.29, 14.83], [8.046, 6.95, 18.308], [9.804, 8.762, 19.269], [8.2, 10.26, 21.644], [5.594, 10.252, 16.401], [6.45, 5.047, 23.601], [9.876, 0.728, 19.999], [9.456, 4.993, 17.73], [10.013, 5.972, 20.001], [1.199, 10.262, 21.64], [8.147, 5.221, 19.366], [9.954, 7.858, 23.65], [4.682, 10.254, 19.551], [4.705, 9.007, 23.225], [1.199, 2.286, 21.833], [1.365, 4.894, 19.607], [1.403, 6.172, 18.04], [6.411, 8.943, 19.915], [8.681, 2.399, 17.283], [6.452, 6.42, 22.128], [4.702, 2.287, 21.835], [9.95, 6.422, 22.126], [6.451, 10.297, 23.603], [2.952, 10.299, 23.593], [6.626, 3.838, 18.884], [2.949, 2.609, 23.648], [1.152, 8.67, 17.644], [6.901, 1.971, 17.99], [1.388, 0.642, 17.822], [9.951, 2.608, 23.652], [3.012, 6.198, 19.988], [7.531, 3.901, 14.128], [1.684, 6.237, 12.86], [8.364, 1.656, 15.043], [0.766, 6.694, 14.514], [6.386, 6.127, 20.014], [4.231, 7.866, 13.985], [3.369, 7.708, 16.271], [0.852, 10.034, 16.092], [8.453, 8.659, 13.534], [2.947, 9.675, 13.986], [7.982, 0.727, 13.374], [6.205, 7.629, 18.432], [6.542, 1.07, 19.93], [4.675, 6.368, 18.113], [4.805, 5.64, 15.296], [9.638, 7.448, 16.002], [4.105, 3.84, 17.519], [10.336, 3.406, 16.884], [3.291, 4.112, 15.782], [1.262, 8.645, 14.786], [7.381, 10.334, 17.794], [8.04, 7.289, 14.691]]}, "run_times": ["melt and quench of 2 cells with the learned potential PET-MAD, 64 runs (166 atoms): 2,144 to 5,477 s each on 4 vCPUs (AMD EPYC, Intel Xeon).", "r²SCAN relaxation, 127 runs (166 atoms): 121 to 1,001 s each on 16 vCPUs (AMD EPYC, Intel Xeon).", "HSE06 single point, 4 runs (166 atoms): 422 to 528 s each on 16 vCPUs (AMD EPYC)."]}